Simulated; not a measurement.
{"formula": "Ni2RhSn4", "space_group": "R-3m", "property": "relaxed structure and formation energy", "method": {"name": "r²SCAN", "program": "dft", "known_error": "On alloys and other crystals with few anions or none in our tests, it missed measured formation enthalpies by 0.05 eV per atom and volumes by 1.5% on average. Its competing phases and elements may have used any of our builds. Put on one zero, their energies agreed within 0.13 meV per atom in nine of ten, but about one magnetic run in fifty ended in another state."}, "notes": ["A learned potential took the relaxation's first steps, and DFT finished it. No distortion of lower symmetry was looked for, except any that an order of spins or orbitals brings, so the crystal may be unstable against one.", "The values with spin–orbit coupling rest on a further run, with no atom moved. All the others leave it out.", "The hull is built from a list of measured and predicted phases of these elements, in the same method. Most of those were relaxed by a learned potential and then loosely by DFT, which in a few left the potential's cell as it was.", "In our tests the cohesive energies of 22 transition metals missed by 0.4 eV per atom on average, and a compound carries its elements' errors in proportion.", "The states at the Fermi level are averaged over about 0.1 eV.", "A label such as Sn1 counts that element's sites, in the structure's order.", "The formation energy is relative to ferromagnetic fcc Ni, fcc Rh and grey Sn.", "Our list of phases has no other structure of this formula, so none was compared.", "r²SCAN puts grey tin, the reference for Sn, about 0.1 eV per atom too far below white tin, the metal (against the real difference in Mehl et al., arXiv:2010.07168). So a metal's formation energy can be about 0.1 eV too high for each Sn atom, as our fit to measured intermetallics also finds, with a wide scatter. That changes its energy above the hull only where elemental Sn is a competing phase."], "values": {"formation_energy_eV_per_atom": -0.243, "energy_above_hull_meV_per_atom": 52, "cohesive_energy_eV_per_atom": 4.21, "band_gap_eV": 0.0, "states_at_fermi_level_per_eV_per_atom": 0.37, "unenhanced_sommerfeld_coefficient_mJ_per_K2_per_mol_of_atoms": 0.86, "density_g_per_cm3": 8.76, "volume_Å3_per_atom": 18.83, "magnetic_order": "none", "formation_energy_with_spin_orbit_eV_per_atom": -0.239, "band_gap_with_spin_orbit_eV": 0.0, "states_at_fermi_level_with_spin_orbit_per_eV_per_atom": 0.37, "dimensions_of_bonding": 3, "is_polar": false, "nearest_neighbours_Å": {"Ni–Sn": 2.56, "Ni–Rh": 2.66, "Rh–Sn": 2.7}, "neighbours": {"Ni": "7 Sn (3 at 2.56, 3 at 2.72 and 1 at 2.79 Å) and 1 Rh at 2.66 Å", "Rh": "2 Ni at 2.66 Å and 6 Sn at 2.70 Å", "Sn1": "4 Ni (3 at 2.56 and 1 at 2.79 Å) and 6 Sn (3 at 2.98 and 3 at 3.31 Å)", "Sn2": "3 Rh at 2.70 Å, 3 Ni at 2.72 Å and 3 Sn at 3.31 Å"}, "lowest_mixture_of_other_formulas": [{"formula": "NiSn", "space_group": "P6_3/mmc", "share_of_atoms": 0.571, "formation_energy_eV_per_atom": -0.21}, {"formula": "RhSn2", "space_group": "Fm-3m", "share_of_atoms": 0.429, "formation_energy_eV_per_atom": -0.407, "structure_is_by_analogy": true}], "energy_above_that_mixture_meV_per_atom": 52}, "structure": {"cell": {"a": 4.095, "c": 27.221}, "sites": [["Ni", "6c", 0, 0, 0.0976], ["Rh", "3a", 0, 0, 0], ["Sn", "6c", 0, 0, 0.2001], ["Sn", "6c", 0, 0, 0.3814]], "relaxed_in": "r²SCAN", "before_relaxation": {"source": "a calculated one from the Alexandria database", "space_group": "R-3m", "cell": {"a": 4.147, "c": 27.452}, "sites": [["Ni", "6c", 0, 0, 0.0975], ["Rh", "3a", 0, 0, 0], ["Sn", "6c", 0, 0, 0.2], ["Sn", "6c", 0, 0, 0.3813]]}}, "notes_on_the_results": {"notes": ["No lower state came from starting with parallel or opposed spins."]}, "run_times": {"relaxation_and_ground_state": ["The learned potential PET-OMat, first guess at the structure, which DFT may not use (7 atoms): 11 s on 4 vCPUs (AMD EPYC).", "r²SCAN single point, 10 runs: from 7 s (7 atoms, 392 k-points, light settings) to 24 s (14 atoms, 169 k-points, spin-polarised, light settings) on 4 vCPUs (AMD EPYC), summing to 2.4 min.", "r²SCAN single point, 2 runs (14 atoms, 196 k-points, spin-polarised, light settings): 17 to 18 s each on 16 vCPUs (AMD EPYC).", "r²SCAN relaxation, 2 runs (7 atoms): 9 s (392 k-points, 7 steps) and 10 s (722 k-points, 4 steps) on 16 vCPUs (AMD EPYC).", "r²SCAN single point with band energies (7 atoms, 432 k-points, bands at 208 k-points): 7 s on 16 vCPUs (AMD EPYC).", "r²SCAN single point with density of states (7 atoms, 196 k-points, 1,568-point k-mesh for the density of states): 13 s on 4 vCPUs (AMD EPYC).", "r²SCAN+SOC single point with density of states (7 atoms, 196 k-points, 1,568-point k-mesh for the density of states): 18 s on 16 vCPUs (AMD EPYC).", "Together these used 32 vCPU-minutes."]}}